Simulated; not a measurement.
{"material": "amorphous SiO₂/largely crystalline HfO₂ with an oxide layer of 50% Al and 50% Lu", "family": "dipole layers between amorphous silica and largely crystalline hafnia", "design": {"dopant": "Al", "codopant": "Lu", "share": 50}, "added_cations_1e14_per_cm2": {"Al": 3.63, "Lu": 3.63}, "method": "Learned potentials made this structure. NEP89 quenched the two films, and PET-MAD relaxed them, and then, with every mass set to 25 u, melted the middle of the stack at 5000 K, held it at 3200 K for 4.5 ps, cooled it to 1400 K in 9 ps and then to 100 K, and relaxed it. r²SCAN at 500 eV (PAW, Γ point, dipole correction) then relaxed it for up to 12 steps, towards 0.12 eV/Å. Atoms tagged 0 stayed where the potentials put them, and those tagged 2 moved as one body. The undoped stacks' and crystalline oxides' values were calculated beforehand in the DFT code, with the same PAW files. A threshold shift is the vacuum step of a blank, which is the same stack with a layer of HfO₂, less this stack's.", "check_against_measurements": "This method missed its check: for six elements, differences between mean shifts were 0.32 V off, where 0.25 was allowed and predicting no change gives 0.44. That supports a large change's direction, and not its size. The other quantities are unchecked. Measured with Al alone, in other stacks: +40 mV for each 10¹⁴/cm² (Suarez-Segovia et al., IEEE Electron Device Letters), and +0.12 V for 0.56 nm of its oxide (Zheng et al., IEEE Transactions on Electron Devices, 2022). No measured shift was compared for Lu.", "limits": "There is no silicon channel, gate metal or fixed charge, and the layer was put at the interface by hand. The potentials have no explicit long-range electrostatics. PET-MAD's energies favour large dipoles more than r²SCAN's do, so it probably exaggerates differences between layers. The slab's free faces can set its gap. The melt's height is fixed by an assumed volume for each oxide, which the added thickness mostly repeats.", "note": "This is one small glass. Its step scatters from glass to glass by 0.6 to 1.2 V, depending on the layer, so only the mean of many is a prediction. A state's shares are as the DFT code divides it among the atoms, and another division would give other shares.", "zero_of_the_shifts": "The blank only adds HfO₂ to HfO₂, which should shift nothing, yet its vacuum step lies 0.26 ± 0.05 V from that of the stack with no layer, for an unknown cause. So the zero of these shifts is unsure by about that much, and those from the blank were mostly more negative than the measured ones. This layer's mean shift is negative from the blank and positive from the stack with no layer, so the calculation doesn't show which way it moves a threshold.", "threshold_shift_of_all_cells_V": {"mean": -0.135, "standard_error": 0.084, "cells": 128, "mean_from_the_stack_with_no_layer": 0.13}, "r2SCAN": {"vacuum_step_hafnia_less_silica_eV": -1.464, "slab_gap_eV": 4.25, "highest_filled_state_shares": {"Si": 0.01, "O": 0.92, "Hf": 0.01, "Lu": 0.04, "Al": 0.0}, "lowest_empty_state_shares": {"Si": 0.0, "O": 0.39, "Hf": 0.6, "Lu": 0.0, "Al": 0.0}, "threshold_shift_V": -0.08, "largest_force_left_eV_per_angstrom": 0.436, "dopants": {"Al": {"effective_coordination_number": 3.94, "oxygen_bond_angstrom": 1.763, "share_of_its_oxygens_on_Si": 0.46, "share_of_its_oxygens_on_Hf": 0.54}, "Lu": {"effective_coordination_number": 4.99, "oxygen_bond_angstrom": 2.224, "share_of_its_oxygens_on_Si": 0.37, "share_of_its_oxygens_on_Hf": 0.68}}, "Si_O_Si_bridges": 41, "oxygens_on_one_Si": 14, "O_O_bonds": 0}, "structure_from_the_learned_potentials": {"cell_angstrom": [10.5, 10.5, 29.0], "elements": "Si O Si Si Si O O O O Si O O Si O O O O O Si O O Si O O Si Si O Si O Si O O O O Si O O Si O Si O O O Si Si O Si Si Si O Si O O O Si O O O O O O O O Si O O O O O Si O O Hf O Hf O O O O O O Hf O O O Hf Hf O Hf O O Hf Hf Hf O O Hf O Hf O O Hf Hf Hf O Hf O O O Hf O O Hf Hf Hf O O O O O O Hf O O Hf O O O O O O O O O O Hf O O Hf Hf O O O O O O Lu O Lu O Al Al O Al Lu O O Lu O O O O Al O", "tags": "00001001110001000001110011011001110110111000011011000011100110111100100022121212221221212222211121112112212222112212212112211122222111111211111111111111111111111111", "positions_angstrom": [[8.664, 9.329, 6.416], [10.185, 8.838, 6.355], [7.684, 6.596, 6.269], [7.259, 2.282, 8.695], [10.059, 10.26, 12.07], [2.057, 10.131, 6.337], [5.978, 1.662, 7.901], [2.61, 5.833, 11.544], [2.199, 8.063, 12.778], [2.799, 2.392, 9.249], [9.453, 3.037, 5.422], [3.985, 9.291, 7.812], [4.941, 5.082, 6.442], [8.01, 9.111, 16.099], [10.035, 4.465, 7.671], [1.264, 8.725, 8.401], [8.048, 9.364, 7.936], [1.68, 3.224, 8.468], [7.469, 8.053, 8.735], [3.758, 0.305, 12.252], [3.648, 7.626, 10.175], [2.318, 0.519, 11.54], [6.226, 5.941, 5.926], [8.746, 0.332, 5.806], [5.276, 4.428, 9.406], [2.397, 7.412, 11.308], [8.416, 2.32, 7.58], [7.637, 1.658, 11.639], [4.13, 3.265, 9.598], [5.539, 1.998, 6.355], [4.389, 0.881, 6.085], [6.963, 5.684, 12.837], [2.211, 9.773, 10.493], [7.744, 1.52, 10.028], [3.386, 0.126, 7.126], [2.375, 3.636, 12.412], [0.95, 7.56, 10.578], [2.026, 5.938, 6.29], [9.914, 8.959, 12.976], [5.21, 10.207, 11.784], [6.74, 3.744, 9.188], [6.88, 1.986, 5.432], [7.811, 8.13, 5.668], [4.512, 8.522, 9.113], [0.859, 4.606, 8.585], [7.731, 3.164, 12.182], [1.372, 4.702, 11.729], [1.22, 8.806, 6.779], [1.578, 3.056, 16.214], [5.284, 5.342, 10.743], [9.922, 4.499, 6.042], [8.8, 5.603, 5.647], [1.813, 5.718, 7.89], [5.887, 7.891, 8.595], [7.356, 4.227, 13.399], [0.697, 4.697, 10.205], [0.212, 5.184, 12.702], [4.932, 5.23, 8.046], [3.539, 5.602, 5.824], [10.132, 9.898, 10.448], [2.233, 1.837, 10.638], [0.9, 5.006, 5.526], [5.125, 9.653, 10.252], [0.882, 9.025, 9.911], [7.786, 7.895, 10.292], [4.263, 6.131, 14.022], [4.967, 3.49, 6.131], [1.839, 7.519, 6.036], [0.99, 0.483, 12.468], [8.409, 1.913, 6.008], [7.998, 6.759, 7.883], [3.024, 1.074, 8.37], [6.19, 5.171, 22.052], [7.302, 3.421, 21.762], [4.236, 10.279, 19.478], [10.024, 10.419, 21.564], [5.926, 5.148, 19.874], [7.633, 1.672, 23.576], [5.525, 3.149, 17.829], [4.824, 1.669, 23.528], [10.022, 3.414, 21.56], [3.526, 10.418, 23.151], [2.914, 10.17, 17.29], [2.054, 10.418, 21.759], [7.304, 10.423, 21.762], [9.82, 8.126, 16.365], [0.939, 1.668, 22.041], [6.934, 1.718, 16.069], [0.94, 8.668, 22.043], [2.382, 8.669, 23.573], [2.381, 1.671, 23.567], [8.778, 3.418, 23.149], [0.94, 5.167, 22.042], [4.462, 3.257, 19.542], [3.384, 1.62, 19.504], [5.924, 5.0, 16.168], [6.191, 8.673, 22.05], [0.484, 6.902, 17.723], [9.819, 6.941, 19.453], [3.426, 5.12, 19.286], [4.774, 10.421, 21.568], [4.586, 6.923, 19.461], [1.898, 5.506, 17.995], [8.778, 10.421, 23.151], [7.635, 5.17, 23.578], [10.07, 3.53, 19.368], [10.076, 1.669, 23.52], [4.825, 5.17, 23.526], [2.053, 6.918, 21.76], [6.188, 1.672, 22.051], [4.782, 0.854, 15.256], [8.574, 4.374, 14.439], [3.527, 6.918, 23.152], [3.524, 3.418, 23.151], [7.041, 1.668, 18.071], [10.021, 6.917, 21.56], [4.824, 8.668, 23.523], [0.618, 8.634, 19.991], [2.381, 5.168, 23.572], [8.594, 8.552, 19.69], [5.914, 8.703, 19.912], [8.78, 6.919, 23.151], [7.634, 8.675, 23.577], [0.196, 1.627, 19.813], [9.961, 10.204, 19.463], [1.112, 3.623, 17.794], [4.773, 6.919, 21.567], [10.076, 5.167, 23.517], [4.773, 3.419, 21.568], [2.053, 3.42, 21.755], [10.076, 8.664, 23.519], [5.868, 9.05, 12.749], [8.156, 0.127, 18.555], [0.8, 5.25, 19.837], [5.862, 3.555, 13.891], [7.194, 8.736, 18.224], [8.425, 3.085, 18.275], [7.302, 6.922, 21.767], [5.236, 2.926, 15.745], [4.83, 6.65, 15.792], [5.182, 8.732, 15.641], [5.862, 7.1, 17.888], [6.0, 1.746, 19.922], [8.805, 5.206, 19.519], [8.799, 0.749, 12.33], [3.394, 8.494, 19.48], [6.365, 7.164, 11.594], [3.214, 3.266, 16.129], [7.139, 5.152, 18.077], [0.834, 4.216, 15.373], [0.758, 8.177, 13.805], [10.193, 5.083, 14.351], [0.027, 9.738, 17.553], [1.35, 10.374, 16.524], [4.231, 4.631, 12.613], [8.47, 7.094, 17.671], [5.551, 10.33, 17.853], [6.595, 10.144, 14.731], [10.319, 6.882, 14.783], [0.924, 9.118, 15.314], [3.282, 6.492, 16.985], [6.223, 0.972, 12.1], [4.385, 10.118, 16.433], [1.119, 1.538, 16.075]]}, "structure_after_r2SCAN": {"cell_angstrom": [10.5, 10.5, 29.0], "elements": "Si O Si Si Si O O O O Si O O Si O O O O O Si O O Si O O Si Si O Si O Si O O O O Si O O Si O Si O O O Si Si O Si Si Si O Si O O O Si O O O O O O O O Si O O O O O Si O O Hf O Hf O O O O O O Hf O O O Hf Hf O Hf O O Hf Hf Hf O O Hf O Hf O O Hf Hf Hf O Hf O O O Hf O O Hf Hf Hf O O O O O O Hf O O Hf O O O O O O O O O O Hf O O Hf Hf O O O O O O Lu O Lu O Al Al O Al Lu O O Lu O O O O Al O", "tags": "00001001110001000001110011011001110110111000011011000011100110111100100022121212221221212222211121112112212222112212212112211122222111111211111111111111111111111111", "positions_angstrom": [[8.664, 9.329, 6.416], [10.185, 8.838, 6.355], [7.684, 6.596, 6.269], [7.259, 2.282, 8.695], [9.974, 10.144, 12.004], [2.057, 10.131, 6.337], [5.978, 1.662, 7.901], [2.61, 5.687, 11.371], [2.275, 7.895, 12.665], [2.782, 2.379, 9.253], [9.453, 3.037, 5.422], [3.985, 9.291, 7.812], [4.941, 5.082, 6.442], [8.078, 9.01, 15.84], [10.035, 4.465, 7.671], [1.264, 8.725, 8.401], [8.048, 9.364, 7.936], [1.68, 3.224, 8.468], [7.469, 8.053, 8.735], [3.673, 0.281, 12.244], [3.632, 7.569, 10.091], [2.232, 0.495, 11.525], [6.226, 5.941, 5.926], [8.746, 0.332, 5.806], [5.278, 4.41, 9.382], [2.41, 7.278, 11.181], [8.416, 2.32, 7.58], [7.62, 1.567, 11.569], [4.111, 3.271, 9.642], [5.539, 1.998, 6.355], [4.389, 0.881, 6.085], [7.371, 5.618, 12.676], [2.142, 9.736, 10.505], [7.797, 1.461, 9.97], [3.386, 0.126, 7.126], [2.316, 3.56, 12.422], [0.935, 7.483, 10.518], [2.026, 5.938, 6.29], [9.918, 8.796, 12.847], [5.137, 10.249, 11.721], [6.74, 3.724, 9.209], [6.88, 1.986, 5.432], [7.811, 8.13, 5.668], [4.512, 8.522, 9.113], [0.859, 4.606, 8.585], [7.947, 3.027, 12.128], [1.348, 4.606, 11.671], [1.22, 8.806, 6.779], [1.675, 2.889, 15.93], [5.334, 5.319, 10.714], [9.922, 4.499, 6.042], [8.8, 5.603, 5.647], [1.813, 5.718, 7.89], [5.887, 7.891, 8.595], [7.522, 4.146, 13.27], [0.626, 4.633, 10.184], [0.201, 5.12, 12.628], [4.932, 5.23, 8.046], [3.539, 5.602, 5.824], [10.064, 9.826, 10.386], [2.178, 1.814, 10.62], [0.9, 5.006, 5.526], [5.017, 9.7, 10.204], [0.846, 8.972, 9.899], [7.738, 7.904, 10.299], [4.706, 6.213, 13.48], [4.967, 3.49, 6.131], [1.839, 7.519, 6.036], [0.856, 0.46, 12.402], [8.409, 1.913, 6.008], [7.998, 6.759, 7.883], [3.024, 1.074, 8.37], [6.21, 4.978, 21.647], [7.322, 3.228, 21.357], [4.273, 10.095, 19.067], [10.043, 10.226, 21.159], [5.951, 4.97, 19.481], [7.652, 1.479, 23.171], [5.618, 2.994, 17.442], [4.844, 1.476, 23.123], [10.042, 3.221, 21.155], [3.546, 10.225, 22.746], [3.0, 10.076, 16.935], [2.074, 10.225, 21.354], [7.323, 10.23, 21.357], [9.891, 8.04, 16.091], [0.958, 1.475, 21.636], [7.037, 1.568, 15.701], [0.96, 8.475, 21.639], [2.402, 8.476, 23.168], [2.401, 1.478, 23.162], [8.798, 3.225, 22.744], [0.96, 4.974, 21.637], [4.496, 3.099, 19.126], [3.447, 1.457, 19.099], [5.947, 4.891, 15.805], [6.211, 8.48, 21.645], [0.544, 6.757, 17.348], [9.873, 6.731, 19.066], [3.483, 4.967, 18.721], [4.794, 10.228, 21.163], [4.61, 6.735, 19.078], [1.917, 5.311, 17.425], [8.797, 10.228, 22.746], [7.654, 4.976, 23.173], [10.156, 3.334, 18.986], [10.096, 1.476, 23.115], [4.844, 4.977, 23.122], [2.072, 6.725, 21.355], [6.208, 1.479, 21.646], [4.851, 0.755, 14.931], [8.656, 4.218, 14.426], [3.546, 6.724, 22.747], [3.544, 3.225, 22.746], [7.12, 1.502, 17.723], [10.041, 6.724, 21.155], [4.844, 8.475, 23.118], [0.648, 8.445, 19.594], [2.401, 4.975, 23.168], [8.64, 8.35, 19.295], [5.94, 8.528, 19.521], [8.8, 6.726, 22.747], [7.654, 8.482, 23.172], [0.263, 1.432, 19.456], [9.994, 10.028, 19.096], [1.258, 3.314, 17.531], [4.793, 6.726, 21.162], [10.096, 4.974, 23.112], [4.793, 3.226, 21.163], [2.073, 3.227, 21.35], [10.096, 8.471, 23.115], [5.907, 9.132, 12.628], [8.19, -0.045, 18.239], [0.859, 5.065, 19.402], [5.968, 3.518, 13.608], [7.232, 8.56, 17.858], [8.526, 2.881, 17.89], [7.322, 6.729, 21.362], [5.313, 2.772, 15.411], [4.944, 6.568, 15.42], [5.3, 8.615, 15.326], [5.866, 6.935, 17.486], [6.048, 1.595, 19.527], [8.857, 5.001, 19.131], [8.605, 0.49, 12.332], [3.431, 8.305, 19.042], [6.388, 7.074, 11.694], [3.293, 3.122, 15.773], [7.199, 4.981, 17.686], [0.981, 4.279, 15.339], [0.796, 8.008, 13.59], [10.231, 4.991, 14.266], [0.106, 9.675, 17.199], [1.434, 10.27, 16.169], [4.234, 4.469, 12.418], [8.505, 6.902, 17.29], [5.619, 10.19, 17.475], [6.777, 10.124, 14.477], [10.356, 6.77, 14.582], [1.028, 8.978, 15.032], [3.253, 6.302, 16.352], [6.104, 1.078, 11.922], [4.461, 9.983, 16.057], [1.185, 1.414, 15.618]]}, "run_times": ["melt and quench of 2 cells with the learned potential PET-MAD, 64 runs (164 atoms): 1,995 to 9,779 s each on 4 vCPUs (AMD EPYC, Intel Xeon).", "r²SCAN relaxation, 128 runs (164 atoms): 112 to 1,323 s each on 16 vCPUs (AMD EPYC, Intel Xeon).", "HSE06 single point, 4 runs (164 atoms): 465 to 847 s each on 16 vCPUs (AMD EPYC, Intel Xeon)."]}